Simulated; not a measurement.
{"formula": "YAu3Zn9", "space_group": "C2/m", "property": "optical response and colour of a metal", "method": {"name": "r²SCAN", "program": "dft", "known_error": "In our tests on 21 metals, its reflectance near 633 nm missed the measured one by 4 percentage points in the median, but by 19 to 28 in copper, TiN and AuAl₂, and in an earlier test by 38 in VN."}, "notes": ["The spectrum is that of independent particles, without local fields or spin–orbit coupling. The free electrons' damping isn't calculated, but taken as 0.1 eV. The transitions between bands are smeared by 0.1 eV, and their lifetimes, which would smooth peaks and dips, are left out.", "A reflectance is a flat surface's at normal incidence, and the colour is that of its mirror reflection in daylight. They and ε are means over polarisations. The film is free-standing and has that mean ε, and the sunlight is AM1.5G. The sphere is far smaller than the wavelength, and a value for a range is a mean over photon energy. The dip is the lowest clear local minimum from 390 to 750 nm, and its place is only rough.", "r²SCAN puts the filled d bands of Au too high, so any transitions from them begin too low, in a true metal by some tenths of an eV.", "The lowest plasmon is taken as the first energy at which ε₁ rises through zero with an ε₂ under 2, or under 5 if that zero is sharp. The strongest peak of energy loss can lie far higher. Over 8 eV ε₁ often grazes zero, so the plasmon can be many eV wide, and another zero could have counted. Its energy hasn't been tested against measurement."], "values": {"unscreened_plasma_energy_of_free_electrons_eV": 5.17, "least_unscreened_plasma_energy_over_polarisations_eV": 4.7, "polarisation_of_plasmon_and_onset": "in the direction in which the crystal conducts best", "lowest_plasmon_eV": 11.76, "interband_onset_eV": null, "reflectance_percent": {"450 nm": 53, "550 nm": 61, "633 nm": 71, "650 nm": 73}, "permittivity_at_633_nm": {"ε1": -13, "ε2": 13}, "dip_in_reflectance": {"wavelength_nm": 480, "reflectance_percent": 51}, "interband_ε2": {"0.5 eV": 167, "0.75 eV": 79, "1 eV": 41, "1.25 eV": 29, "1.5 eV": 20, "2 eV": 12, "3 eV": 13, "5 eV": 5.6}, "plasmonic_quality_−ε1/ε2_at_633_nm": 1.0, "colour_CIELAB": {"L*": 83, "a*": 6, "b*": 9, "C*": 11}, "sunlight_absorbed_by_an_opaque_piece_percent": 27, "daylight_through_a_10_nm_film_percent": 34, "width_of_hyperbolic_range_eV": 0.0, "absorption_of_a_small_sphere_in_water_um2_per_um3": {"400 to 700 nm": 19, "700 to 1350 nm": 2.8}, "mean_interband_ε2_from_800_to_2500_nm": 57}, "structure": {"cell": {"a": 5.419, "b": 12.537, "c": 6.789, "beta": 112.95}, "sites": [["Y", "2a", 0, 0, 0], ["Au", "2c", 0, 0, 0.5], ["Au", "4e", 0.25, 0.25, 0], ["Zn", "2d", 0, 0.5, 0.5], ["Zn", "8j", 0.0992, 0.395, 0.2157], ["Zn", "8j", 0.1881, 0.1769, 0.3593]], "relaxed_in": "r²SCAN", "starting_structure": "a calculated one from the Alexandria database"}, "ground_state": {"method": "r²SCAN", "program": "dft", "energy_above_hull_meV_per_atom": 61, "magnetic_order": "none"}, "notes_on_the_results": {"notes": ["The free electrons' plasma energy is 5.17 eV (5.9 at 4° from a, 4.8 nearly perpendicular to the ab plane and 4.7 along b). The plasmon is given for light polarised in the direction in which the crystal conducts best. With the transitions between bands, the lowest plasmon lies at 11.76 eV, where that polarisation's ε₁ rises through zero and ε₂, with the free electrons' part, is 1.4.", "Up to 8 eV, the mean ε₂ of the transitions between bands has a local peak of 14 at 2.8 eV. For light polarised in the direction in which the crystal conducts best, the ε₂ of the transitions between bands is already over 1 at 0.3 eV, the lowest energy that is looked at, so no onset is given. A clear window, in which it stays under 1 just above the plasmon, is looked for only where the plasmon lies under 5 eV.", "At 633 nm, depending on the polarisation, the reflectance runs from 70 to 73%, a contrast of 3 points.", "The absorption of a small sphere of it in water has no strong, clear peak between 0.5 and 5 eV, but rises to 92 μm² per μm³ by 5 eV. The sphere's plasmon needs ε₁ near −3.5 and a small ε₂."]}, "run_times": {"this_property": ["r²SCAN single point with independent-particle optics (13 atoms, 375 k-points, 160 bands, k·p interpolation between the k-points): 1.8 min on 16 vCPUs (Intel Xeon)."]}}